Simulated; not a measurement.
{"formula": "LiPbYF6", "space_group": "P-31c", "property": "band gap", "method": {"name": "HSE06, without phonons or spin–orbit coupling, but for the values that name the coupling", "program": "dft", "known_error": "In our tests on ten halides of Tl or Pb, HSE06 without spin–orbit coupling missed the measured gap by 0.3 eV on average, either way."}, "notes": ["The change that spin–orbit coupling makes to the gap is from HSE06 made self-consistent with it.", "In our tests on five halides of Tl or Pb, HSE06's gap with the coupling was 0.4 to 1.0 eV narrower than the measured one."], "values": {"band_gap_eV": 6.79, "gap_type": "indirect, but nearly direct", "valence_top_at": "Γ", "conduction_bottom_at": "M", "least_direct_gap_eV": 6.82, "least_direct_gap_at": "Γ", "band_gap_with_spin_orbit_eV": 6.17, "least_direct_gap_with_spin_orbit_eV": 6.19}, "structure": {"cell": {"a": 5.517, "c": 10.565}, "sites": [["Li", "2c", "1/3", "2/3", 0.25], ["Pb", "2b", 0, 0, 0], ["Y", "2d", "2/3", "1/3", 0.25], ["F", "12i", 0.0161, 0.3664, 0.1411]], "relaxed_in": "r²SCAN", "starting_structure": "a calculated one from the Alexandria database"}, "ground_state": {"method": "r²SCAN", "program": "dft", "energy_above_hull_meV_per_atom": 116, "band_gap_eV": 5.86, "band_gap_with_spin_orbit_eV": 5.22, "magnetic_order": "none"}, "run_times": {"this_property": ["HSE06 single point with band energies, 2 runs (18 atoms, bands at 1 k-point): 18 s (18 k-points) and 24 s (32 k-points) on 16 vCPUs (Intel Xeon).", "HSE06+SOC single point with band energies (18 atoms, 18 k-points, bands at 1 k-point): 2.6 min on 16 vCPUs (Intel Xeon).", "Together these used 53 vCPU-minutes."]}}